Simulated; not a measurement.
{"molecule": "Cr(C6H6)(CO)3", "what": "How (benzene)tricarbonylchromium ionises, takes up an electron and breaks into ions, in the gas", "formula": "C9H6CrO3", "ligands": {"C6H6": "benzene", "CO": "carbonyl"}, "about": "Each species is calculated as one molecule in vacuum, in its lowest form found. Molecules are chosen to fill series, and some have never been made.", "series": ["The ions of M(C6H6)(CO)3, in the gas", "The ions of Cr(C6H6)(CO)ₙ, in the gas", "Ions by the loss of C6H6 from M(C6H6)(CO)3, in the gas", "Ions by the loss of C6H6 from Cr(C6H6)(CO)ₙ, in the gas", "Ions by the loss of CO from M(C6H6)(CO)3, in the gas"], "method": {"program": "PySCF 2.15.1, with density fitting. Our own code converges most of its orbitals, by direct minimisation, moves the atoms, and does some of its sums in a faster order.", "structures": "Relaxed in ωB97X-D3(BJ) and def2-TZVP (def2-SVP on C and H past 12 atoms), with core potentials beyond Kr, and with diffuse s and p functions for an anion. Differences of its forces gave the harmonic vibrations. Hirshfeld's charges and spins rest on spherical, spin-restricted Hartree–Fock atoms in their ground configurations, with fractional fillings.", "search": "A neutral's shapes, conformers and spins were searched with the learned potential OrbMol-v2, and then with DFT. Each ion was relaxed in its likely spins, first in def2-SVP, from the neutral's structure, from forms that the potential proposed and, with up to 8 atoms, from stretched and bent ones. It's the lowest form that any start reached, even if its bonds changed. Other isomers weren't searched for, and may lie lower.", "energies": "Differences of single points on those structures, with all electrons and scalar relativity (X2C), in x2c-TZVPPall with diffuse s, p and d functions (on H, x2c-TZVPall with a diffuse s). Each electronic state is the lowest found in ωB97X-D3(BJ), and the other methods start from it. Open shells are unrestricted, and so is a singlet where that was found to lower it. The main method is ωB97M-V, whose VV10 term is added after convergence, and B2GP-PLYP is a double hybrid. Each species has the spin that is lowest in ωB97M-V, unless all three other functionals put another lower. PBE0, and r²SCAN more so, tend to spread a hole or an extra electron too widely, which makes such ions too stable. An anion counts only if it holds its electron, in ωB97M-V and at its own structure, since the energy of one that doesn't depends on the basis.", "shared_terms": "Every method's value includes the same spin–orbit shift, from two-component X2C with Boettger's screening, in a split-valence basis, with 30% exact and 70% non-collinear Slater exchange, whose spin part is scaled where a transition metal's spin would otherwise change. In tests that scaling itself lowered a state by up to 0.14 eV (2% of an ionisation energy), and which states had it isn't recorded. The shift can also miss much of a degenerate level's lowering, which matters most in small radicals of heavy metals. Adiabatic values and thresholds are for 0 K, with the same unscaled zero-point energies. Vertical ones have none. An affinity is positive where the anion lies below the neutral.", "neutrals_whose_search_was_refined_in_PBE0-D3(BJ)_in_dft": ["Cr(C6H6)(CO)3", "Cr(CO)3", "C6H6", "Cr(C6H6)(CO)2", "CO"]}, "checks_against_measurements": ["On 24 measured vertical ionisation energies of transition metals' compounds (d⁰ and d¹⁰ halides and oxides, metallocenes and two carbonyls), ωB97M-V is off by a mean of 0.22 eV (2.3%), which passes the limit of 5% that was set beforehand, as do its trends. It had no case like this one, so this counts as unchecked.", "On 23 measured adiabatic ionisation energies of transition metals' compounds (small oxides, carbonyls, Cp compounds and three monofluorides), ωB97M-V is off by a mean of 0.22 eV (2.9%), which passes the limit of 5% that was set beforehand, as do its trends. It had no case like this one, so this counts as unchecked.", "On 36 measured adiabatic electron affinities of transition metals' compounds (mostly oxides and carbonyls, with only two halides), ωB97M-V is off by a mean of 0.20 eV (9.8%), which passes the limit of 12% that was set beforehand, as do its trends. It had no case like this one, so this counts as unchecked.", "On 14 measured vertical detachment energies (two thirds of them of metal halides' closed-shell anions), ωB97M-V is off by a mean of 0.13 eV (2.7%), but that is too few to judge. It gave no value for 1 more. Its mean signed error is -2.0%, and its largest is 0.22 eV. Its differences between related molecules are 17% off, and 5 of the 5 that are clearly not zero have the right sign. The other methods' mean errors are PBE0-D3(BJ) 11.1% on 14, r²SCAN-D4 15.0% on 14, B2GP-PLYP-D3(BJ) 5.4% on 14, CCSD(T) 1.2% on 14.", "On 16 measured thresholds of dissociative ionisation (of halomethanes, three hydrides and three carbonyls), ωB97M-V is off by a mean of 0.25 eV (2.1%), which passes the limit of 3% that was set beforehand, as do its trends. It had no case like this one, so this counts as unchecked.", "Vertical affinities and the other thresholds have no check of their own."], "check_of_the_search": "120 of these molecules, of up to 25 atoms, were drawn at random and calculated again from other starts, with twice the search. Of 63 main-group ones, 59 kept their ionisation energies and adiabatic affinity within 0.05 eV (about 0.5% of an ionisation energy), and in 1 a value changed by over 0.2 eV or only one search found the ion. Of 57 with a transition metal, 54 kept their ionisation energies and adiabatic affinity within 0.05 eV (about 0.5% of an ionisation energy), and in none a value changed by over 0.2 eV or only one search found the ion.", "check_in_a_second_code": "Psi4 1.11 repeated ωB97M-V's single points for 56 small molecules drawn at random, from its own first guess and with no search for the electronic state. Of 99 adiabatic ionisation energies and affinities, 88 agree within 0.02 eV (about 0.2% of an ionisation energy, or 1% of an affinity), and 9 differ by over 0.1 eV. In 8 of those Psi4's total energies are the higher, as they would be if it stopped in a higher state. The median difference is 0.3 meV. ", "doubts": ["Some of these results are doubtful; see the notes after them."], "ionisation": {"vertical_ionisation_energy": {"eV": {"ωB97M-V": 7.15, "PBE0-D3(BJ)": 7.3, "r²SCAN-D4": 7.49, "B2GP-PLYP-D3(BJ)": 8.15}, "agreement": "They agree on its sign, and span 1.00 eV (14% of ωB97M-V's).", "of_which_eV": {"spin–orbit": 0.0}}, "adiabatic_ionisation_energy": {"eV": {"ωB97M-V": 6.7, "PBE0-D3(BJ)": 7.04, "r²SCAN-D4": 7.3, "B2GP-PLYP-D3(BJ)": 8.03}, "agreement": "They agree on its sign, and span 1.33 eV (20% of ωB97M-V's).", "of_which_eV": {"zero-point": -0.03, "spin–orbit": 0.0}}, "the_ion's_relaxation_from_the_neutral's_structure_in_ωB97M-V_eV": -0.42, "the_orbital_that_is_emptied_in_ωB97M-V": {"percent_on": {"Cr 3d": 62, "C 2p": 24, "O 2p": 13}, "rms_radius_Å": 1.7, "without_that_electron_it_is_a": "doublet"}}, "attachment": {"adiabatic_electron_affinity": {"eV": {"ωB97M-V": 0.0, "PBE0-D3(BJ)": 0.22, "r²SCAN-D4": 0.41, "B2GP-PLYP-D3(BJ)": -0.86}, "agreement": "They disagree on its sign, and span 1.27 eV.", "of_which_eV": {"zero-point": 0.13, "spin–orbit": 0.0}}, "anion's_vertical_detachment_energy": {"eV": {"ωB97M-V": 0.89, "PBE0-D3(BJ)": 1.07, "r²SCAN-D4": 1.14, "B2GP-PLYP-D3(BJ)": -0.06}, "agreement": "They disagree on its sign, and span 1.20 eV (135% of ωB97M-V's).", "of_which_eV": {"spin–orbit": 0.0}}, "the_extra_electron's_orbital_in_the_relaxed_anion_in_ωB97M-V": {"percent_on": {"C 2p": 75, "Cr 3d": 16, "beyond the free atoms' filled and partly filled shells": 5}, "rms_radius_Å": 2.0, "without_that_electron_it_is_a": "singlet"}, "notes": ["At the neutral's structure, Cr(C6H6)(CO)3⁻ isn't bound in these calculations, so no vertical affinity is given.", "In ωB97M-V the anion lies above the neutral and a free electron, so it's at best metastable.", "With its dipole of 4.9 D in ωB97M-V, the neutral may hold an electron very weakly at its own structure, farther out than these bases reach."]}, "breaking": {"a_threshold_is": "The least energy that an electron has to bring, for two parts at rest in their lowest forms. An ion can appear later than that, since no barrier or rate of breaking is calculated, and attachment happens only at the molecule's resonances, which aren't calculated either. A negative threshold means that the step gives out energy. To break a bond into neutrals or an ion pair, an electron usually has to excite the molecule first, which can take several eV more than the energy given. Only the breaks that are listed were calculated, and another, such as one within a ligand or the loss of H2 or HX, may need less.", "breaks": [{"parts": [{"species": "Cr(CO)3", "name": "tricarbonylchromium", "spins": {"Cr(CO)3": "quintet", "Cr(CO)3⁺": "sextet", "Cr(CO)3⁻": "sextet"}, "in_ωB97M-V_eV": {"adiabatic ionisation energy": 5.7, "adiabatic electron affinity": 1.11}}, {"species": "C6H6", "name": "benzene", "spins": {"C6H6": "singlet", "C6H6⁺": "doublet"}, "in_ωB97M-V_eV": {"adiabatic ionisation energy": 9.08}, "notes": ["No form of C6H6⁻ was found that holds its electron and lies less than 1 eV above C6H6, in ωB97X-D3(BJ) and without zero-point energy."]}], "thresholds": [{"bond dissociation energy at 0 K": "Cr(C6H6)(CO)3 → Cr(CO)3 + C6H6", "eV": {"ωB97M-V": 2.68, "PBE0-D3(BJ)": 2.67, "r²SCAN-D4": 3.13, "B2GP-PLYP-D3(BJ)": 4.54}, "agreement": "They agree on its sign, and span 1.87 eV (70% of ωB97M-V's).", "of_which_eV": {"zero-point": -0.19, "spin–orbit": 0.0}}, {"dissociative ionisation": "e⁻ + Cr(C6H6)(CO)3 → Cr(CO)3⁺ + C6H6 + 2 e⁻", "eV": {"ωB97M-V": 8.38, "PBE0-D3(BJ)": 8.85, "r²SCAN-D4": 9.77, "B2GP-PLYP-D3(BJ)": 10.31}, "agreement": "They agree on its sign, and span 1.93 eV (23% of ωB97M-V's).", "of_which_eV": {"zero-point": -0.22, "spin–orbit": 0.0}, "dissociation_energy_of_Cr(C6H6)(CO)3⁺_into_these_in_ωB97M-V_eV": 1.68}, {"dissociative ionisation": "e⁻ + Cr(C6H6)(CO)3 → Cr(CO)3 + C6H6⁺ + 2 e⁻", "eV": {"ωB97M-V": 11.76, "PBE0-D3(BJ)": 11.73, "r²SCAN-D4": 12.15, "B2GP-PLYP-D3(BJ)": 13.68}, "agreement": "They agree on its sign, and span 1.95 eV (17% of ωB97M-V's).", "of_which_eV": {"zero-point": -0.26, "spin–orbit": 0.0}, "dissociation_energy_of_Cr(C6H6)(CO)3⁺_into_these_in_ωB97M-V_eV": 5.06}, {"dissociative attachment": "e⁻ + Cr(C6H6)(CO)3 → Cr(CO)3⁻ + C6H6", "eV": {"ωB97M-V": 1.56, "PBE0-D3(BJ)": 1.28, "r²SCAN-D4": 1.52, "B2GP-PLYP-D3(BJ)": 3.28}, "agreement": "They agree on its sign, and span 2.00 eV (128% of ωB97M-V's).", "of_which_eV": {"zero-point": -0.19, "spin–orbit": 0.0}, "dissociation_energy_of_Cr(C6H6)(CO)3⁻_into_these_in_ωB97M-V_eV": 1.56}, {"ion pair": "e⁻ + Cr(C6H6)(CO)3 → Cr(CO)3⁻ + C6H6⁺ + e⁻", "eV": {"ωB97M-V": 10.64, "PBE0-D3(BJ)": 10.34, "r²SCAN-D4": 10.53, "B2GP-PLYP-D3(BJ)": 12.42}, "agreement": "They agree on its sign, and span 2.08 eV (20% of ωB97M-V's).", "of_which_eV": {"zero-point": -0.26, "spin–orbit": 0.0}}]}, {"parts": [{"species": "Cr(C6H6)(CO)2", "name": "(benzene)dicarbonylchromium", "spins": {"Cr(C6H6)(CO)2": "triplet", "Cr(C6H6)(CO)2⁺": "quartet", "Cr(C6H6)(CO)2⁻": "doublet"}, "in_ωB97M-V_eV": {"adiabatic ionisation energy": 5.93, "adiabatic electron affinity": 0.76}}, {"species": "CO", "name": "carbon monoxide", "spins": {"CO": "singlet", "CO⁺": "doublet"}, "in_ωB97M-V_eV": {"adiabatic ionisation energy": 14.21}, "notes": ["No form of CO⁻ was found that holds its electron and lies less than 1 eV above CO, in ωB97X-D3(BJ) and without zero-point energy."]}], "thresholds": [{"bond dissociation energy at 0 K": "Cr(C6H6)(CO)3 → Cr(C6H6)(CO)2 + CO", "eV": {"ωB97M-V": 1.75, "PBE0-D3(BJ)": 2.0, "r²SCAN-D4": 2.27, "B2GP-PLYP-D3(BJ)": 3.61}, "agreement": "They agree on its sign, and span 1.86 eV (106% of ωB97M-V's).", "of_which_eV": {"zero-point": -0.16, "spin–orbit": 0.0}}, {"dissociative ionisation": "e⁻ + Cr(C6H6)(CO)3 → Cr(C6H6)(CO)2⁺ + CO + 2 e⁻", "eV": {"ωB97M-V": 7.68, "PBE0-D3(BJ)": 8.15, "r²SCAN-D4": 8.83, "B2GP-PLYP-D3(BJ)": 9.77}, "agreement": "They agree on its sign, and span 2.09 eV (27% of ωB97M-V's).", "of_which_eV": {"zero-point": -0.12, "spin–orbit": 0.0}, "dissociation_energy_of_Cr(C6H6)(CO)3⁺_into_these_in_ωB97M-V_eV": 0.98}, {"dissociative ionisation": "e⁻ + Cr(C6H6)(CO)3 → Cr(C6H6)(CO)2 + CO⁺ + 2 e⁻", "eV": {"ωB97M-V": 15.97, "PBE0-D3(BJ)": 15.97, "r²SCAN-D4": 16.11, "B2GP-PLYP-D3(BJ)": 17.63}, "agreement": "They agree on its sign, and span 1.66 eV (10% of ωB97M-V's).", "of_which_eV": {"zero-point": -0.16, "spin–orbit": 0.0}, "dissociation_energy_of_Cr(C6H6)(CO)3⁺_into_these_in_ωB97M-V_eV": 9.27}, {"dissociative attachment": "e⁻ + Cr(C6H6)(CO)3 → Cr(C6H6)(CO)2⁻ + CO", "eV": {"ωB97M-V": 0.99, "PBE0-D3(BJ)": 1.03, "r²SCAN-D4": 0.99, "B2GP-PLYP-D3(BJ)": 2.61}, "agreement": "They agree on its sign, and span 1.62 eV (164% of ωB97M-V's).", "of_which_eV": {"zero-point": -0.22, "spin–orbit": 0.0}, "dissociation_energy_of_Cr(C6H6)(CO)3⁻_into_these_in_ωB97M-V_eV": 0.99}, {"ion pair": "e⁻ + Cr(C6H6)(CO)3 → Cr(C6H6)(CO)2⁻ + CO⁺ + e⁻", "eV": {"ωB97M-V": 15.2, "PBE0-D3(BJ)": 15.0, "r²SCAN-D4": 14.82, "B2GP-PLYP-D3(BJ)": 16.64}, "agreement": "They agree on its sign, and span 1.82 eV (12% of ωB97M-V's).", "of_which_eV": {"zero-point": -0.21, "spin–orbit": 0.0}}]}], "notes": ["In ωB97M-V the lowest dissociative ionisation here is e⁻ + Cr(C6H6)(CO)3 → Cr(C6H6)(CO)2⁺ + CO + 2 e⁻, at 7.68 eV. It's the lowest in the other methods too.", "In ωB97M-V the lowest dissociative attachment here is e⁻ + Cr(C6H6)(CO)3 → Cr(C6H6)(CO)2⁻ + CO, at 0.99 eV. It's the lowest in the other methods too."]}, "structures": [{"species": "Cr(C6H6)(CO)3", "spin": "singlet", "in_ωB97X-D3(BJ)": {"parts": [{"part": "Cr", "count": 1, "Hirshfeld_charge_e": 0.23}, {"part": "C6H6", "count": 1, "distances_Å": {"Cr–C": [2.191, 2.191, 2.191, 2.191, 2.192, 2.192]}, "Hirshfeld_charge_e": 0.14}, {"part": "CO", "count": 3, "distances_Å": {"Cr–C": 1.853}, "Hirshfeld_charge_e": -0.12}], "angles_degrees": {"C–Cr–C": [89], "C–Cr–C6H6": [126]}, "zero_point_energy_eV": 3.552, "atoms_Å": "Cr 0.000 0.000 0.000; C 2.172 0.182 -0.219; C 1.796 0.740 1.014; C 0.790 1.746 1.063; C 0.173 2.181 -0.123; C 0.554 1.615 -1.373; C 1.548 0.622 -1.421; H 2.912 -0.620 -0.252; H 2.243 0.371 1.939; H 0.467 2.149 2.024; H -0.629 2.921 -0.081; H 0.045 1.922 -2.288; H 1.807 0.157 -2.373; C -0.618 -0.677 1.610; O -0.987 -1.081 2.622; C -1.749 0.116 -0.599; O -2.831 0.212 -0.978; C 0.096 -1.725 -0.668; O 0.180 -2.791 -1.092"}}, {"species": "Cr(C6H6)(CO)3⁺", "spin": "doublet", "⟨S²⟩_in_ωB97M-V": 0.76, "spins_relaxed": ["doublet", "quartet", "sextet"], "starts_relaxed": {"by the learned potential": 68, "by DFT": 5}, "in_ωB97X-D3(BJ)": {"parts": [{"part": "Cr", "count": 1, "Hirshfeld_charge_e": 0.33, "Hirshfeld_spin": 0.82}, {"part": "C6H6", "count": 1, "distances_Å": {"Cr–C": [2.227, 2.237, 2.251, 2.264, 2.285, 2.289]}, "Hirshfeld_charge_e": 0.51, "Hirshfeld_spin": 0.06}, {"part": "CO", "count": 1, "distances_Å": {"Cr–C": 1.92}, "Hirshfeld_charge_e": 0.04, "Hirshfeld_spin": 0.0}, {"part": "CO", "count": 2, "distances_Å": {"Cr–C": 1.935}, "Hirshfeld_charge_e": 0.06, "Hirshfeld_spin": 0.06}], "angles_degrees": {"C–Cr–C": [85, 97], "C–Cr–C6H6": [123, 127]}, "zero_point_energy_eV": 3.524, "atoms_Å": "Cr 0.000 0.000 0.000; C 1.365 -1.213 1.380; C 1.876 -1.264 0.080; C 2.162 -0.055 -0.626; C 1.956 1.183 -0.002; C 1.359 1.235 1.278; C 1.050 0.039 1.963; H 1.138 -2.138 1.916; H 2.055 -2.229 -0.400; H 2.561 -0.098 -1.641; H 2.185 2.108 -0.537; H 1.127 2.201 1.732; H 0.585 0.079 2.951; C -0.463 -0.915 -1.623; O -0.728 -1.457 -2.583; C -1.568 -0.859 0.741; O -2.469 -1.378 1.188; C -0.920 1.515 -0.780; O -1.436 2.410 -1.241"}}, {"species": "Cr(C6H6)(CO)3⁻", "spin": "doublet", "⟨S²⟩_in_ωB97M-V": 0.77, "spins_relaxed": ["doublet", "quartet"], "starts_relaxed": {"by the learned potential": 28, "by DFT": 4}, "in_ωB97X-D3(BJ)": {"parts": [{"part": "Cr", "count": 1, "Hirshfeld_charge_e": 0.23, "Hirshfeld_spin": 0.24}, {"part": "C6H6", "count": 1, "distances_Å": {"Cr–C": [2.172, 2.21, 2.211, 2.345, 2.346, 2.661]}, "Hirshfeld_charge_e": -0.45, "Hirshfeld_spin": 0.81}, {"part": "CO", "count": 1, "distances_Å": {"Cr–C": 1.829}, "Hirshfeld_charge_e": -0.25, "Hirshfeld_spin": 0.02}, {"part": "CO", "count": 2, "distances_Å": {"Cr–C": 1.815}, "Hirshfeld_charge_e": -0.27, "Hirshfeld_spin": -0.03}], "angles_degrees": {"C–Cr–C": [88, 92], "C–Cr–C6H6": [116, 129]}, "zero_point_energy_eV": 3.42, "atoms_Å": "Cr 0.000 0.000 0.000; C 2.167 0.315 -0.298; C 1.972 0.758 1.016; C 1.227 1.970 1.301; C 0.275 2.315 0.262; C 0.452 1.887 -1.059; C 1.423 0.884 -1.383; H 2.823 -0.539 -0.489; H 2.501 0.241 1.822; H 0.985 2.210 2.340; H -0.534 3.020 0.476; H -0.223 2.249 -1.840; H 1.575 0.552 -2.410; C -0.898 -0.228 1.577; O -1.469 -0.375 2.583; C -1.525 -0.171 -0.969; O -2.497 -0.297 -1.605; C 0.237 -1.788 -0.194; O 0.380 -2.939 -0.338"}}], "notes_on_the_results": {"doubts": ["ωB97M-V lies 0.48 eV outside the other functionals' range for e⁻ + Cr(C6H6)(CO)3 → Cr(CO)3⁺ + C6H6 + 2 e⁻ (and over 0.3 eV for the adiabatic ionisation energy and 1 more threshold), so the main value is unsure. In smaller compounds of transition metals where it did so, CCSD(T) usually lay towards the others.", "The double hybrid lies 1.78 eV outside the other functionals' range for e⁻ + Cr(C6H6)(CO)3 → Cr(CO)3⁻ + C6H6⁺ + e⁻ (and over 0.6 eV for the vertical ionisation energy, the adiabatic ionisation energy, the adiabatic electron affinity, the anion's vertical detachment energy and 8 more thresholds). Either side may be wrong, as where one determinant describes a species badly.", "In the reference determinant of B2GP-PLYP-D3(BJ), Cr(C6H6)(CO)3⁻ is a mixture of spins (⟨S²⟩ is 1.32, against 0.75 for a pure doublet), which makes B2GP-PLYP-D3(BJ) less sure.", "The methods disagree on the spin of Cr(CO)3: the singlet is lower in r²SCAN-D4 and B2GP-PLYP-D3(BJ), by up to 1.17 eV. The relaxed Cr(CO)3 is taken as the quintet in every method.", "The quartet of Cr(CO)3⁻ lies too close to its sextet to be sure of its spin.", "The methods disagree on the spin of Cr(C6H6)(CO)2: the singlet is lower in B2GP-PLYP-D3(BJ), by up to 1.10 eV. The relaxed Cr(C6H6)(CO)2 is taken as the triplet in every method.", "In the reference determinant of B2GP-PLYP-D3(BJ), Cr(C6H6)(CO)2 is a mixture of spins (⟨S²⟩ is 2.70, against 2.00 for a pure triplet), which makes B2GP-PLYP-D3(BJ) less sure.", "In the reference determinant of B2GP-PLYP-D3(BJ), Cr(C6H6)(CO)2⁺ is a mixture of spins (⟨S²⟩ is 4.11, against 3.75 for a pure quartet), which makes B2GP-PLYP-D3(BJ) less sure.", "In the reference determinant of B2GP-PLYP-D3(BJ), Cr(C6H6)(CO)2⁻ is a mixture of spins (⟨S²⟩ is 1.81, against 0.75 for a pure doublet), which makes B2GP-PLYP-D3(BJ) less sure.", "In PBE0-D3(BJ) and r²SCAN-D4, Cr(C6H6)(CO)3⁺ at the neutral's structure slid away from the electronic state that it started in."]}, "run_times": ["ωB97X-D3(BJ) relaxations of a neutral species, with its vibrations, and its single points in four functionals and with spin–orbit coupling, and its ions at that structure, its Hartree–Fock orbitals and its dipole in small fields, in PySCF (19 atoms): 2,674 s on 16 vCPUs (AMD EPYC).", "search over the ions' shapes, conformers and spins, with the learned potential OrbMol-v2, 4 runs (7 to 19 atoms): 34 to 250 s each on 4 vCPUs (AMD EPYC, Intel Xeon).", "ωB97X-D3(BJ) relaxations of a cation, with its vibrations, and its single points in four functionals and with spin–orbit coupling, in PySCF (19 atoms): 3,155 s on 16 vCPUs (AMD EPYC).", "ωB97X-D3(BJ) relaxations of an anion, with its vibrations, and its single points in four functionals and with spin–orbit coupling, in PySCF (19 atoms): 3,183 s on 16 vCPUs (AMD EPYC).", "ωB97X-D3(BJ) relaxations of a neutral species, with its vibrations, and its single points in four functionals and with spin–orbit coupling, and its ions at that structure, its Hartree–Fock orbitals and its dipole in small fields, in PySCF, 2 runs (7 to 17 atoms): 2,280 to 3,519 s each on 8 vCPUs (AMD EPYC).", "ωB97X-D3(BJ) relaxations of a cation, with its vibrations, and its single points in four functionals and with spin–orbit coupling, in PySCF, 2 runs (7 to 17 atoms): 648 to 3,732 s each on 8 vCPUs (AMD EPYC, Intel Xeon).", "ωB97X-D3(BJ) relaxations of an anion, with its vibrations, and its single points in four functionals and with spin–orbit coupling, in PySCF, 2 runs (7 to 17 atoms): 2,560 to 4,361 s each on 8 vCPUs (AMD EPYC).", "ωB97X-D3(BJ) relaxations of a neutral species, with its vibrations, and its single points in four functionals and with spin–orbit coupling, and its ions at that structure, its Hartree–Fock orbitals and its dipole in small fields, in PySCF, 2 runs (2 to 12 atoms): 21 to 692 s each on 4 vCPUs (AMD EPYC).", "ωB97X-D3(BJ) relaxations of a cation, with its vibrations, and its single points in four functionals and with spin–orbit coupling, in PySCF, 2 runs (2 to 12 atoms): 26 to 923 s each on 4 vCPUs (AMD EPYC).", "ωB97X-D3(BJ) relaxations of an anion, in PySCF, 2 runs (2 to 12 atoms): 14 to 112 s each on 4 vCPUs (AMD EPYC)."]}